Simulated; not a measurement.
{"formula": "NbIrZn2", "space_group": "Pmmn", "property": "optical response and colour of a metal", "method": {"name": "r²SCAN", "program": "dft", "known_error": "In our tests on 21 metals, its reflectance near 633 nm missed the measured one by 4 percentage points in the median, but by 19 to 28 in copper, TiN and AuAl₂, and in an earlier test by 38 in VN."}, "notes": ["The spectrum is that of independent particles, without local fields or spin–orbit coupling. The free electrons' damping isn't calculated, but taken as 0.1 eV. The transitions between bands are smeared by 0.1 eV, and their lifetimes, which would smooth peaks and dips, are left out.", "A reflectance is a flat surface's at normal incidence, and the colour is that of its mirror reflection in daylight. They and ε are means over polarisations. The film is free-standing and has that mean ε, and the sunlight is AM1.5G. The sphere is far smaller than the wavelength, and a value for a range is a mean over photon energy.", "The lowest plasmon is taken as the first energy at which ε₁ rises through zero with an ε₂ under 2, or under 5 if that zero is sharp. The strongest peak of energy loss can lie far higher. Over 8 eV ε₁ often grazes zero, so the plasmon can be many eV wide, and another zero could have counted. Its energy hasn't been tested against measurement."], "values": {"unscreened_plasma_energy_of_free_electrons_eV": 3.29, "least_unscreened_plasma_energy_over_polarisations_eV": 2.82, "polarisation_of_plasmon_and_onset": "along c", "lowest_plasmon_eV": 14.54, "interband_onset_eV": null, "reflectance_percent": {"450 nm": 48, "550 nm": 54, "633 nm": 58, "650 nm": 58}, "permittivity_at_633_nm": {"ε1": 6.6, "ε2": 27}, "interband_ε2": {"0.5 eV": 32, "0.75 eV": 26, "1 eV": 23, "1.25 eV": 23, "1.5 eV": 28, "2 eV": 27, "3 eV": 18, "5 eV": 13}, "colour_CIELAB": {"L*": 79, "a*": 2, "b*": 6, "C*": 6}, "sunlight_absorbed_by_an_opaque_piece_percent": 46, "daylight_through_a_10_nm_film_percent": 20, "width_of_hyperbolic_range_eV": 0.0, "absorption_of_a_small_sphere_in_water_um2_per_um3": {"400 to 700 nm": 12, "700 to 1350 nm": 3.4}, "mean_interband_ε2_from_800_to_2500_nm": 25}, "structure": {"origin_choice": 2, "cell": {"a": 4.275, "b": 5.445, "c": 5.233}, "sites": [["Nb", "2a", 0.25, 0.25, 0.0785], ["Ir", "2b", 0.25, 0.75, 0.1962], ["Zn", "4e", 0.25, 0.5082, 0.6318]], "relaxed_in": "r²SCAN", "starting_structure": "a calculated one from the Alexandria database"}, "ground_state": {"method": "r²SCAN", "program": "dft", "energy_above_hull_meV_per_atom": 19, "magnetic_order": "none"}, "notes_on_the_results": {"notes": ["The free electrons' plasma energy is 3.29 eV (3.2 along a, 2.8 along b and 3.8 along c). The plasmon is given for light polarised along c, where the crystal conducts best. That polarisation's ε₁ first rises through zero at 0.91 eV, but with an ε₂ of 29 that is too damped to count as a plasmon. The lowest zero that is sharp, or has little loss, is the plasmon at 14.54 eV.", "Up to 8 eV, the mean ε₂ of the transitions between bands has a local peak of 31 at 1.7 eV. For light polarised along c, the ε₂ of the transitions between bands is already over 1 at 0.3 eV, the lowest energy that is looked at, so no onset is given. A clear window, in which it stays under 1 just above the plasmon, is looked for only where the plasmon lies under 5 eV.", "At 633 nm, by axis, ε is 23 + 29i along a, 3.8 + 22i along b and −6.8 + 30i along c. Depending on the polarisation, it reflects 55% along a, 53% along b and 64% along c, a contrast of 11 points.", "The absorption of a small sphere of it in water has no strong, clear peak between 0.5 and 5 eV, but rises to 42 μm² per μm³ by 5 eV. The sphere's plasmon needs ε₁ near −3.5 and a small ε₂.", "From 3.59 eV to 5.34 eV, ε₁ is negative for one polarisation and positive for another, and that is the widest of several such stretches. But to count as hyperbolic it has to be larger in size than ε₂ in both, and no such range is 0.05 eV wide. Within that stretch it comes nearest at 4.67 eV, where ε is 0.44 + 16i along a, 3.4 + 14i along b and −3.1 + 12i along c."]}, "run_times": {"this_property": ["r²SCAN single point with independent-particle optics (8 atoms, 490 k-points, 245-point k-mesh for the optics, 114 bands, k·p interpolation between the k-points): 64 s on 4 vCPUs (Intel Xeon)."]}}